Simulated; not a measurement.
{"formula": "CsMnBr3", "space_group": "P6_3/mmc", "property": "relaxed structure and ground state", "method": {"name": "r²SCAN", "program": "dft", "in_general": "The crystal is relaxed with density functional theory in a plane-wave PAW code, using r²SCAN, a meta-GGA functional, with spin. DFT starts from a learned potential's guess (PET-MAD or PET-OMat) where that lies near the starting structure, and from the starting structure too where the guess goes far. A few collinear magnetic orders are tried wherever a moment survives, and the relaxation keeps the starting symmetry unless such an order lowers it. All this is at 0 K, for perfectly ordered crystals, without zero-point energy, spin–orbit coupling, a Hubbard U or long-range dispersion forces."}, "values": {"volume_Å3_per_atom": 33.13, "density_g_per_cm3": 4.29, "formation_energy_eV_per_atom": -1.624, "cohesive_energy_eV_per_atom": 3.2, "band_gap_eV": 3.32, "least_direct_gap_eV": 3.33, "magnetic_order": "antiferromagnetic", "net_spin_moment_μB_per_formula_unit": 0.0, "largest_atomic_spin_moment_μB": 4.48}, "structure": {"cell": {"a": 7.688, "c": 6.473}, "sites": [["Cs", "2c", "1/3", "2/3", 0.25], ["Mn", "2a", 0, 0, 0], ["Br", "6h", 0.839, 0.678, 0.25]], "relaxed_in": "r²SCAN", "starting_structure": "a measured one from the Crystallography Open Database", "before_relaxation": {"space_group": "P6_3/mmc", "cell": {"a": 7.618, "c": 6.519}, "sites": [["Cs", "2c", "1/3", "2/3", 0.25], ["Mn", "2a", 0, 0, 0], ["Br", "6h", 0.847, 0.694, 0.25]]}}, "measured": ["Measured at an unlisted temperature: a = 7.618 Å and c = 6.519 Å (Seifert and Dau, Zeitschrift für anorganische und allgemeine Chemie 391, 302, 1972; COD 1532232). The relaxed volume is 1.1% larger. In the measured cell, the relaxed fractional coordinates put every atom within 0.11 Å of its measured place."], "notes_on_the_results": {"notes": ["Relaxed CsMnBr₃: space group P6_3/mmc, 10 atoms in the primitive cell, 33.13 Å³ per atom, 4.29 g/cm³", "Neighbours: Cs has 12 Br (6 at 3.84 and 6 at 3.97 Å) [CsBr₁₂ anticuboctahedron]. Mn has 6 Br at 2.69 Å [MnBr₆ octahedron]. Br has 2 Mn at 2.69 Å (74° apart) and 4 Cs (2 at 3.84 and 2 at 3.97 Å). The shortest Mn–Mn distance is 3.24 Å.", "Formation energy: −1.624 eV per atom, from bcc Cs (space group Im-3m), antiferromagnetic δ-Mn (space group Im-3m, lower in r²SCAN than its usual form) and solid Br₂ (space group Cmce).", "Magnetism: antiferromagnetic, with no net moment. Spins are opposed in all of the Mn–Mn pairs at 3.24 Å. The spins form alternating (102) layers, 2.9 Å apart. The moments within atomic spheres, whose radii are about 0.4 of each atom's shortest bond and so grow with it, are Mn ±4.48 μB.", "This is the lowest state found from six collinear starts. On the structure relaxed from parallel spins, rougher runs with fewer k-points give the states these energies in meV per Mn, by the share of Mn–Mn pairs that are opposed: this order (all at 3.26 Å and 2/3 at 7.69 Å), −31; all at 3.26 Å and none at 7.69 Å, −31; half at 3.26 Å and 2/3 at 7.69 Å, −17.1; half at 3.26 Å and none at 7.69 Å, −16.1; parallel, 0. With each relaxed and with the full k-points, this state lies 32 meV per Mn below parallel spins. The list leaves out further states, from −1.6 up.", "Band gap (r²SCAN): 3.32 eV, indirect. The least direct gap is 3.33 eV. That is in the zone of the magnetic cell, which is twice as large as the crystal's primitive cell and folds its bands."]}, "run_times": {"this_calculation": ["r²SCAN single point, 10 runs (spin-polarised): from 9 s (10 atoms, 3×3×3 k-mesh, light settings) to 34 s (20 atoms, 24 k-points, light settings) on 4 vCPUs, summing to 2.8 min.", "r²SCAN single point, 2 runs (20 atoms, spin-polarised): 10 s (32 k-points, light settings) and 24 s (72 k-points) on 16 vCPUs.", "r²SCAN relaxation (10 atoms, 36 k-points, spin-polarised, 5 steps): 2.4 min on 4 vCPUs (Intel Xeon).", "r²SCAN relaxation (20 atoms, 18 k-points, spin-polarised, 4 steps): 23 s on 16 vCPUs (AMD EPYC).", "r²SCAN single point with band energies, 2 runs (20 atoms, 72 k-points, spin-polarised): 25 s (bands at 19 k-points) and 70 s (bands at 37 k-points) on 16 vCPUs.", "Together these used 62 vCPU-minutes."]}}